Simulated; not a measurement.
{"formula": "NiPd5", "space_group": "Cmmm", "property": "magnetic moments under pressure", "method": {"name": "r²SCAN, from cells of slightly less and more volume with the shape and atoms relaxed, at 0 K", "program": "dft", "known_error": "In our tests of r²SCAN on three strongly magnetic metals, the net moment's fall with pressure was within 12% of the measured one in two of them, but three times too small in YFe₂, and in 29 crystals whose d ln m/d ln V was 1 or more, another meta-GGA found no magnetic order in half, and typically differed by a factor of two in the rest."}, "notes": ["The remaining notes are on the crystal's structure and ground state.", "r²SCAN can give a metal moments that are too large, or that the real one lacks, and can choose the wrong order."], "caution": "Some of these results are doubtful; see the notes after them.", "structure": {"cell": {"a": 3.857, "b": 11.526, "c": 3.872}, "sites": [["Ni", "2a", 0, 0, 0], ["Pd", "2c", 0.5, 0, 0.5], ["Pd", "4i", 0, 0.3378, 0], ["Pd", "4j", 0, 0.1631, 0.5]], "relaxed_in": "r²SCAN", "starting_structure": "a calculated one from the Alexandria database"}, "values": {"hydrostatic_bulk_modulus_GPa": 184}, "ground_state": {"method": "r²SCAN", "program": "dft", "energy_above_hull_meV_per_atom": 24, "magnetic_order": "ferromagnetic", "kind_of_order_is_decided_in_this_method": false}, "notes_on_the_results": {"notes": ["With 2% less and more volume (steps of 0.02 in ln V), and the shape and atoms relaxed, in the same magnetic order, the pressure changes by +3.87 and −3.48 GPa, which is a bulk modulus of 184 GPa. Each 1% of volume changes a by 0.34%, b by 0.32% and c by 0.33%.", "The integral of the spin density's size, which is 0.54 μB per atom, changes by −1.73% when squeezed and by +1.43% when stretched, so d ln m/d ln V is 0.79. The net moment changes by −0.048 and +0.039 μB per formula unit.", "Its elastic constants didn't settle whether the structure is mechanically stable, and these results are for it with its symmetry kept.", "The remaining notes are on the crystal's structure and ground state.", "Another structure of this formula, one from Alexandria in space group P4/mmm, lies 20 meV per atom below the crystal.", "The magnetic order is undecided, since the lowest states are too close to rank with confidence."]}, "run_times": {"this_property": ["r²SCAN relaxation in a fixed cell, 6 runs (6 atoms, 972 k-points, spin-polarised): from 51 s (1 step) to 85 s (3 steps) on 16 vCPUs (AMD EPYC), summing to 6.7 min."]}}